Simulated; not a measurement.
{"formula": "Ba2HfO4", "space_group": "Pbam", "property": "quasiparticle band gap", "method": {"name": "G₀W₀ from r²SCAN, without phonons or spin–orbit coupling, but for the values that name the coupling", "program": "dft", "known_error": "In our tests on 47 oxides of early transition metals, G₀W₀ from r²SCAN was nearly always too wide: by 0.3 eV on average against ten band gaps, and by 1.2 against 37 edges of absorption. With Ti, V or Cr that is probably partly because our basis is incomplete."}, "notes": ["For the gap with spin–orbit coupling, each band edge is moved as the coupling moves it in r²SCAN.", "Excitons absorb light below this gap: by some tens of meV in a covalent semiconductor, by up to several tenths of an eV in an oxide, and by 1 to 4 eV where molecular ions or separate groups, such as NO₂⁻ or VO₄³⁻, hold them.", "The DFT code gives the quasiparticle levels, and our own scripts extrapolate them in plane waves and k-points and interpolate them onto a denser mesh of k-points.", "Coordinates of k are in the reciprocal axes of the conventional cell."], "caution": "The crystal's structure or ground state is in some doubt; see the notes after the results.", "values": {"band_gap_eV": 4.91, "gap_type": "indirect, but nearly direct", "valence_top_at": "near k = (0.24, 0, 0.49)", "conduction_bottom_at": "Γ", "least_direct_gap_eV": 4.98, "least_direct_gap_at": "Γ", "numerical_error_eV": 0.1, "quasiparticle_weight_at_valence_top": 0.77, "quasiparticle_weight_at_conduction_bottom": 0.84, "gap_between_the_same_states_in_r²SCAN_eV": 3.45, "gap_between_the_same_states_with_bare_exchange_eV": 12.5, "band_gap_with_spin_orbit_eV": 4.91, "least_direct_gap_with_spin_orbit_eV": 4.98}, "structure": {"cell": {"a": 6.434, "b": 10.695, "c": 3.423}, "sites": [["Ba", "4g", 0.0623, 0.3229, 0], ["Hf", "2b", 0, 0, 0.5], ["O", "4g", 0.1966, 0.0477, 0], ["O", "4h", 0.1274, 0.8236, 0.5]], "relaxed_in": "r²SCAN", "starting_structure": "a guess, made by putting other elements into a known structure and scaling its cell"}, "ground_state": {"method": "r²SCAN", "program": "dft", "energy_above_hull_meV_per_atom": 143, "band_gap_eV": 3.45, "band_gap_with_spin_orbit_eV": 3.45, "magnetic_order": "none"}, "notes_on_the_results": {"notes": ["On 32 k-points, with the screening and the empty bands cut off at 100 eV, G₀W₀'s gap is an unconverged 4.37 eV. Extrapolating the mesh, from 16 and 32 points, changes that by +0.01 eV. Extrapolating the basis, by runs with harder PAW files and cutoffs of up to 260 eV on a coarser mesh, and by a remainder that is fitted to higher cutoffs in small cells, changes it by +0.54 eV. An edge lies between the mesh's points, where the correction is interpolated. The numerical error is about ±0.10 eV, mostly from the basis.", "Spin–orbit coupling changes r²SCAN's gap by under 0.02 eV.", "The remaining notes are on the crystal's structure and ground state.", "The crystal lies 143 meV per atom above another structure of this formula, one from the Materials Project in space group I4/mmm."]}, "run_times": {"this_property": ["G₀W₀@r²SCAN quasiparticle energies with their ground state, 4 runs (14 atoms): from 50 s (6 k-points, 605 bands, 100 eV screening cutoff) to 3.3 min (6 k-points, 1,204 bands, 165 eV screening cutoff) on 4 vCPUs (Intel Xeon), summing to 7.4 min.", "G₀W₀@r²SCAN quasiparticle energies with their ground state, 2 runs (14 atoms): 21 s (32 k-points, 605 bands, 100 eV screening cutoff) and 47 s (6 k-points, 2,313 bands, 260 eV screening cutoff) on 16 vCPUs (AMD EPYC).", "r²SCAN single point with band energies, 2 runs (14 atoms, 48 k-points): 11 s (bands at 2 k-points) and 12 s (bands at 9 k-points) on 4 vCPUs (Intel Xeon).", "r²SCAN+SOC single point with band energies (14 atoms, 48 k-points, with a search for the band edges over many further k-points): 10 s on 16 vCPUs (AMD EPYC).", "Together these used 52 vCPU-minutes."]}}